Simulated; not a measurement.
{"formula": "Sr5Au2O8", "space_group": "I4/mmm", "property": "electric field gradients and quadrupole couplings", "method": {"name": "r²SCAN", "program": "dft", "known_error": "These runs use's own PAW data, which differ from the ground state's."}, "notes": ["The gradients are for atoms at rest. Vzz is the tensor's principal value of largest size. A coupling is the size of eQVzz/h, for the isotope's tabulated quadrupole moment Q (Stone, IAEA, INDC(NDS)-0833, 2021). A site's number counts its element's sites in the structure's order.", "Spin–orbit coupling is left out, which can move the gradients at and beside Au. In our tests it moved some heavy elements' by next to nothing, and Bi's in Bi₂Se₃ by over half.", "The remaining notes are on the crystal's structure and ground state.", "In our tests on compounds of Rh, Ir, Pd, Pt or Au with oxygen or a halogen, the gap in r²SCAN was typically 30 to 50% narrower than HSE06's, which may itself be too wide."], "values": {"sites": {"Sr1": {"Vzz_1e21_V_per_m2": -1.95, "asymmetry": 0.0, "isotope": "87Sr", "quadrupole_coupling_size_MHz": 14.4, "highest_NQR_line_MHz": 2.39}, "Sr2": {"Vzz_1e21_V_per_m2": 5.73, "asymmetry": 0.28, "isotope": "87Sr", "quadrupole_coupling_size_MHz": 42.2, "highest_NQR_line_MHz": 6.99}, "Au": {"Vzz_1e21_V_per_m2": 18.2, "asymmetry": 0.0, "Vzz_axis": "along c", "isotope": "197Au", "quadrupole_coupling_size_MHz": 240, "highest_NQR_line_MHz": 120}, "O": {"Vzz_1e21_V_per_m2": 13.9, "asymmetry": 0.1, "isotope": "17O", "quadrupole_coupling_size_MHz": 8.6, "highest_NQR_line_MHz": 2.57}}}, "structure": {"cell": {"a": 8.315, "c": 6.526}, "sites": [["Sr", "2a", 0, 0, 0], ["Sr", "8h", 0.2774, 0.2774, 0], ["Au", "4d", 0, 0.5, 0.25], ["O", "16n", 0, 0.2565, 0.2385]], "relaxed_in": "r²SCAN", "starting_structure": "a calculated one from the Materials Project"}, "ground_state": {"method": "r²SCAN", "program": "dft", "energy_above_hull_meV_per_atom": 0, "magnetic_order": "none"}, "notes_on_the_results": {"notes": ["By Löwdin's projections in the DFT code, Au's d orbitals hold 9.04 electrons, and dxy + dx²−y² − (dxz + dyz)/2 − dz² is −0.61, with z along the axis of Vzz. These counts move charge from anions to cations, so they compare only between sites with like neighbours, and to about 0.03 electron. A positive imbalance makes Vzz more positive, but uneven p orbitals, which aren't counted, often outweigh it.", "The gradient at Au is less sure than the known error says. Those of linear gold(I) were 11 to 38% too small, and those of square-planar gold(III) up to 1.9 mm/s off, most of all where the measured one is near zero."]}, "run_times": {"this_property": ["r²SCAN single point with electric field gradients (15 atoms, 192 k-points): 17 s on 4 vCPUs (Intel Xeon).", "r²SCAN single point (15 atoms, 192 k-points): 14 s on 4 vCPUs (AMD EPYC).", "Together these used 2.1 vCPU-minutes."]}}